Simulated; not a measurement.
{"formula": "Sc3RuZn2", "space_group": "Cmmm", "property": "plasma frequency and Fermi velocity", "method": {"name": "r²SCAN", "program": "The DFT code and BoltzTraP2 26.3.1", "known_error": "In our tests on 28 metals, its plasma frequencies missed the measured ones by 13% in the median and were mostly too high, most of all in the magnets Fe and FeSn, at 1.7 and 2.6 times the measured."}, "notes": ["BoltzTraP2 interpolated the bands from 6099 irreducible k-points. The sums over the Fermi surface are at 300 K, without spin–orbit coupling. The plasma frequency is Drude's, unscreened. All electrons are taken to have one mean free path λ, which isn't calculated. Correlations that make electrons heavier are left out."], "structure": {"cell": {"a": 4.664, "b": 13.89, "c": 3.284}, "sites": [["Sc", "2a", 0, 0, 0], ["Sc", "4i", 0, 0.343, 0], ["Ru", "2c", 0.5, 0, 0.5], ["Zn", "4j", 0, 0.1685, 0.5]], "relaxed_in": "r²SCAN", "starting_structure": "a calculated one from the Alexandria database"}, "values": {"plasma_frequency_eV": 3.51, "rms_fermi_velocity_1e5_m_per_s": 4.47, "resistivity_times_mean_free_path_1e-16_ohm_m2": 19.2, "lowest_plasma_frequency_eV": 2.51, "highest_plasma_frequency_eV": 4.32, "resistivity_times_mean_free_path_along_best_axis_1e-16_ohm_m2": 13.8, "resistivity_times_mean_free_path_along_worst_axis_1e-16_ohm_m2": 31.2}, "ground_state": {"method": "r²SCAN", "program": "dft", "energy_above_hull_meV_per_atom": 1, "magnetic_order": "none"}, "notes_on_the_results": {"notes": ["The plasma frequency is 4.32 eV along c, 3.45 along a and 2.51 along b, with a root mean square of 3.51. On their own k-mesh, these sums have 0.42 states per eV and atom at the Fermi level.", "The resistivity times λ is 13.8 × 10⁻¹⁶ Ω m² along c, 19.3 along a and 31.2 along b, with a harmonic mean of 19.2."]}, "run_times": {"this_property": ["r²SCAN single point with band energies (6 atoms, 384 k-points, bands at 132 k-points): 12 s on 4 vCPUs (AMD EPYC).", "r²SCAN single point with band energies, 10 runs (6 atoms, 384 k-points): from 7 s (bands at 320 k-points) to 18 s (bands at 2,033 k-points) on 16 vCPUs (AMD EPYC), summing to 2.0 min.", "BoltzTraP2, band interpolation and Boltzmann transport, 4 runs (6 atoms, 4 bands): from 4 s (132 irreducible k-points) to 34 s (2,194 irreducible k-points) on 4 vCPUs (AMD EPYC), summing to 50 s.", "BoltzTraP2, band interpolation and Boltzmann transport (6 atoms, 4 bands, 6,099 irreducible k-points): 2.8 min on 32 vCPUs (AMD EPYC).", "Together these used 2.1 vCPU-hours."]}}